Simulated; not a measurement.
{"formula": "PtZn7", "space_group": "Fm-3m", "property": "relaxed structure and formation energy", "method": {"name": "r²SCAN", "program": "dft", "known_error": "On alloys and other crystals with few anions or none in our tests, it missed measured formation enthalpies by 0.05 eV per atom and volumes by 1.5% on average. Its competing phases and elements may have used any of our builds. Put on one zero, their energies agreed within 0.13 meV per atom in nine of ten, but about one magnetic run in fifty ended in another state."}, "notes": ["A learned potential took the relaxation's first steps, and DFT finished it. No distortion of lower symmetry was looked for, except any that an order of spins or orbitals brings, so the crystal may be unstable against one.", "The values with spin–orbit coupling rest on a further run, with no atom moved. All the others leave it out.", "The hull is built from a list of measured and predicted phases of these elements, in the same method. Most of those were relaxed by a learned potential and then loosely by DFT, which in a few left the potential's cell as it was.", "In our tests the cohesive energies of 22 transition metals missed by 0.4 eV per atom on average, and a compound carries its elements' errors in proportion.", "The states at the Fermi level are averaged over about 0.1 eV.", "A label such as Zn1 counts that element's sites, in the structure's order.", "The formation energy is relative to fcc Pt and hcp Zn.", "Our list of phases has no other structure of this formula, so none was compared."], "structure": {"cell": {"a": 7.647}, "sites": [["Pt", "4a", 0, 0, 0], ["Zn", "4b", 0.5, 0.5, 0.5], ["Zn", "24d", 0, 0.25, 0.25]], "relaxed_in": "r²SCAN", "before_relaxation": {"source": "a calculated one from the Alexandria database", "space_group": "Fm-3m", "cell": {"a": 7.76}, "sites": [["Pt", "4a", 0, 0, 0], ["Zn", "4b", 0.5, 0.5, 0.5], ["Zn", "24d", 0, 0.25, 0.25]]}}, "values": {"formation_energy_eV_per_atom": -0.179, "energy_above_hull_meV_per_atom": 69, "cohesive_energy_eV_per_atom": 2.18, "band_gap_eV": 0.0, "states_at_fermi_level_per_eV_per_atom": 0.21, "unenhanced_sommerfeld_coefficient_mJ_per_K2_per_mol_of_atoms": 0.5, "density_g_per_cm3": 9.69, "volume_Å3_per_atom": 13.98, "magnetic_order": "none", "formation_energy_with_spin_orbit_eV_per_atom": -0.171, "band_gap_with_spin_orbit_eV": 0.0, "states_at_fermi_level_with_spin_orbit_per_eV_per_atom": 0.22, "dimensions_of_bonding": 3, "is_polar": false, "nearest_neighbours_Å": {"Pt–Zn": 2.7, "Zn–Zn": 2.7}, "neighbours": {"Pt": "12 Zn at 2.70 Å [cuboctahedron]", "Zn1": "12 Zn at 2.70 Å [cuboctahedron]", "Zn2": "2 Pt at 2.70 Å and 10 Zn at 2.70 Å [cuboctahedron]"}, "lowest_mixture_of_other_formulas": [{"formula": "Pt2Zn11", "space_group": "I-43m", "share_of_atoms": 0.812, "formation_energy_eV_per_atom": -0.306, "structure_is_by_analogy": true}, {"formula": "Zn", "share_of_atoms": 0.188}], "energy_above_that_mixture_meV_per_atom": 69}, "notes_on_the_results": {"notes": ["The relaxed crystal is itself among the listed phases, one from Alexandria.", "No lower state came from starting with parallel or opposed spins."]}, "run_times": {"relaxation_and_ground_state": ["The learned potential PET-MAD, first guess at the structure, which DFT may not use (8 atoms): 11 s on 4 vCPUs (AMD EPYC).", "r²SCAN single point, 9 runs: from 7 s (8 atoms, 5×5×5 k-mesh, spin-polarised) to 30 s (16 atoms, 216 k-points, spin-polarised, light settings) on 4 vCPUs (Intel Xeon), summing to 1.8 min.", "r²SCAN single point (16 atoms, 256 k-points, spin-polarised, light settings): 4 s on 16 vCPUs (AMD EPYC).", "r²SCAN relaxation (8 atoms, 7×7×7 k-mesh, 5 steps): 9 s on 4 vCPUs (Intel Xeon).", "r²SCAN single point with band energies (8 atoms, 432 k-points, bands at 72 k-points): 15 s on 4 vCPUs (Intel Xeon).", "r²SCAN single point with density of states (8 atoms, 6×6×6 k-mesh, 12×12×12 k-mesh for the density of states): 15 s on 4 vCPUs (Intel Xeon).", "r²SCAN+SOC single point with density of states (8 atoms, 6×6×6 k-mesh, 12×12×12 k-mesh for the density of states): 13 s on 16 vCPUs (Intel Xeon).", "Together these used 15 vCPU-minutes."]}}